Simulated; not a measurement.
{"formula": "GdMnGe2O7", "space_group": "Cmme", "property": "electric field gradients and quadrupole couplings", "method": {"name": "r²SCAN+U (U = 1.7 eV on Mn)", "program": "dft", "known_error": "In our tests on 74 crystals, none a known magnet or with a U, 83 quadrupole couplings lay typically 10% from the measured ones, but small ones can be far off, and in four salts with nearly degenerate d orbitals Fe's Mössbauer splittings were mostly 1.6 to 3 times too large."}, "notes": ["The gradients are for atoms at rest. Vzz is the tensor's principal value of largest size. A coupling is the size of eQVzz/h, for the isotope's tabulated quadrupole moment Q (Stone, IAEA, INDC(NDS)-0833, 2021). A site's number counts its element's sites in the structure's order.", "Spin–orbit coupling is left out, which can move the gradients at and beside Gd. In our tests it moved some heavy elements' by next to nothing, and Bi's in Bi₂Se₃ by over half.", "The gradient at Gd is less sure than the known error says: in our tests on three metals, Gd's was 0.4 to 1.6 times the measured one.", "The gradients are those of the magnetic state, whose order, uneven filling of the orbitals or slight distortion can give a site a gradient or an asymmetry that the structure's symmetry forbids. Where it makes a site's atoms differ, the largest is given. An NQR line leaves out the hyperfine field of that order, which would split it.", "The remaining notes are on the crystal's structure and ground state.", "In our tests on oxides, the gap in r²SCAN with a U missed measured ones by 0.5 eV on average, and was about as often too wide as too narrow.", "r²SCAN+U can choose the wrong magnetic order, or give one to a crystal that really has none."], "caution": "Some of these results are doubtful; see the notes after them.", "values": {"sites": {"Gd": {"Vzz_1e21_V_per_m2": 17.9, "asymmetry": 0.58, "isotope": "155Gd", "quadrupole_coupling_size_MHz": 550, "highest_NQR_line_MHz": 290}, "Mn": {"Vzz_1e21_V_per_m2": 2.5, "asymmetry": 0.07, "Vzz_axis": "at 78° to its shortest bond (to O)", "isotope": "55Mn", "quadrupole_coupling_size_MHz": 20.0, "highest_NQR_line_MHz": 5.98}, "Ge": {"Vzz_1e21_V_per_m2": -10.1, "asymmetry": 0.31, "isotope": "73Ge", "quadrupole_coupling_size_MHz": 47.6, "highest_NQR_line_MHz": 7.88}, "O1": {"Vzz_1e21_V_per_m2": -8.06, "asymmetry": 0.8, "isotope": "17O", "quadrupole_coupling_size_MHz": 4.99, "highest_NQR_line_MHz": 1.36}, "O2": {"Vzz_1e21_V_per_m2": 11.0, "asymmetry": 0.38, "isotope": "17O", "quadrupole_coupling_size_MHz": 6.83, "highest_NQR_line_MHz": 1.99}, "O3": {"Vzz_1e21_V_per_m2": 10.2, "asymmetry": 0.68, "isotope": "17O", "quadrupole_coupling_size_MHz": 6.3, "highest_NQR_line_MHz": 1.76}}}, "structure": {"cell": {"a": 7.867, "b": 13.531, "c": 4.751}, "sites": [["Gd", "4a", 0.25, 0, 0], ["Mn", "4e", 0.25, 0.25, 0], ["Ge", "8m", 0, 0.137, 0.4802], ["O", "4g", 0, 0.25, 0.685], ["O", "8m", 0, 0.0468, 0.7391], ["O", "16o", 0.1726, 0.1459, 0.2421]], "relaxed_in": "r²SCAN+U (U = 1.7 eV on Mn)", "starting_structure": "a calculated one from the Materials Project"}, "ground_state": {"method": "r²SCAN+U", "program": "dft", "energy_above_hull_meV_per_atom": 0, "magnetic_order": "antiferromagnetic", "kind_of_order_is_decided_in_this_method": false}, "notes_on_the_results": {"notes": ["Among the atoms of Mn, Vzz lies along 2 different directions.", "By Löwdin's projections, Mn's d orbitals hold 4.99 electrons, and dxy + dx²−y² − (dxz + dyz)/2 − dz² is −0.31, with z along the axis of Vzz. These counts move charge from anions to cations, so they compare only between sites with like neighbours, and to about 0.03 electron. A positive imbalance makes Vzz more positive, but uneven p orbitals, which aren't counted, often outweigh it.", "Where the asymmetry is near 1, Vzz's sign and axis say little.", "The remaining notes are on the crystal's structure and ground state.", "The magnetic order is undecided, since the lowest states are too close to rank with confidence.", "The electrons with a U may settle in several states, and this is the lowest that a search found in this cell."]}, "run_times": {"this_property": ["r²SCAN+U single point with electric field gradients (22 atoms, 160 k-points, spin-polarised): 87 s on 16 vCPUs (AMD EPYC).", "r²SCAN+U single point (22 atoms, 160 k-points, spin-polarised): 1.7 min on 16 vCPUs (AMD EPYC).", "Together these used 50 vCPU-minutes."]}}